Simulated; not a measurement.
{"formula": "ZrGeO4", "space_group": "I4_1/a", "property": "point defect", "of": {"defect": "O vacancy"}, "method": {"name": "DD-RSH-CAM supercell at one k-point, with the atoms held where r²SCAN left them after a search in PBEsol, and corrected for its size", "program": "VASP 6.6.1, with our DFT code for the band gap and the permittivities, and pydefect 0.10.1 for the correction", "known_error": "Seven anion vacancies' levels were 0.2 eV from measured ones on average."}, "notes": ["Charges from +2 to 0 were calculated, in a supercell of 96 atoms whose images lie 9.7 Å apart. There, at one mean-value k-point, away from Γ, VASP relaxed seven defect structures with PBEsol, and then, with r²SCAN, the best at each charge that the defect held. A relaxation stops, often at its first step in the second functional, once it is predicted to gain under 4 meV more in the first or 8 meV in the second, and that gain is counted. One that runs out of steps may have up to 50 meV left. The size correction (after Kumagai and Oba) uses a static permittivity of 14.5 to 18.4 by axis.", "VASP then ran DD-RSH-CAM on three of the defect's structures and on the perfect cell, with the atoms held. Those are the states that were stable in r²SCAN or might become so, and the hybrid hasn't tested any other charge. The valence-band top is the perfect cell's highest level, moved by r²SCAN's step from its k-point to the true top, and the gap of 7.0 eV is DD-RSH-CAM's by our DFT code. DD-RSH-CAM's share of exact exchange falls from 100% at short range to 22% at long range, which is the inverse of the crystal's electronic permittivity, and is half way between at 0.3 Å. Where a band edge is made of d levels whose shell isn't full, DD-RSH-CAM's gap can be far too wide: by 1 to 3 eV in the monoxides from MnO to NiO (Liu et al., 2020, J. Phys.: Condens. Matter 32, 015502). In our tests it is 0.7 eV too wide in TiO₂, whose shell is empty, and in LiCoO₂, whose cobalt has no moment, it is 6.5 eV where HSE06 gives 4.2.", "The remaining notes are on the crystal's structure and ground state.", "The gap in r²SCAN is typically 20 to 30% too narrow, by our tests."], "caution": "Some of these results are doubtful; see the notes after them.", "values": {"host_band_gap_eV": 6.97, "stable_charges": [2, 0], "further_charges_may_be_stable": true, "transition_levels": [{"charges": "+2/0", "above_valence_band_eV": 3.87, "below_conduction_band_eV": 3.1}]}, "structure": {"origin_choice": 2, "cell": {"a": 4.872, "c": 10.595}, "sites": [["Zr", "4a", 0, 0.25, 0.125], ["Ge", "4b", 0, 0.25, 0.625], ["O", "16f", 0.172, 0.0166, 0.2935]], "relaxed_in": "r²SCAN", "starting_structure": "a measured one from the Crystallography Open Database"}, "ground_state": {"method": "r²SCAN", "program": "our DFT code", "energy_above_hull_meV_per_atom": 0, "magnetic_order": "none"}, "notes_on_the_results": {"notes": ["As the Fermi level rises through the gap, the defect's charge goes from +2 to 0. (+2/0) lies 3.87 eV above the valence-band top and 3.10 eV below the conduction-band bottom. It takes more than one electron at once (negative U), and there the charge +1 lies 0.60 eV higher. No negative state was found to be stable in the gap.", "Counting from the valence-band top, the study from r²SCAN's energies, in HSE06's gap of 5.8 eV, has (+2/0) at 2.84 eV. That puts (+2/0) 2.94 eV below HSE06's conduction-band bottom.", "At a charge of +2, its nearest Ge (at first 1.77 Å away) moves about 0.75 Å outwards, and its nearest Zr (at first 2.14 Å away) moves about 0.15 Å outwards. At a charge of 0, its nearest Ge (at first 1.77 Å away) moves about 0.35 Å inwards, and its nearest Zr (at first 2.14 Å away) moves about 0.1 Å outwards.", "At a charge of 0, DD-RSH-CAM leaves a force of 1.0 eV/Å, net of any in the perfect cell, on an atom, so that state might gain up to some tenths of an eV by relaxing.", "No run was made at a negative charge, since the search stops where PBEsol shows no level of the defect's own for more electrons, so such a state isn't ruled out."]}, "run_times": {"this_property": ["Our DFT code, r²SCAN DFPT permittivity and Born charges with their ground state (12 atoms, 75 k-points, further k-points of its own for the field's response): 6 s on 16 vCPUs (AMD EPYC).", "Our DFT code, RPA@r²SCAN dielectric matrix at one q-point with its ground state (12 atoms, 9 k-points, 1,129 empty bands, 150 eV screening cutoff): 11 s on 16 vCPUs (AMD EPYC).", "Our DFT code, DD-RSH-CAM single point (12 atoms, 4×4×4 k-mesh): 18 s on 16 vCPUs (AMD EPYC).", "Our DFT code, DD-RSH-CAM's screened stand-in single point with band energies (12 atoms, 4×4×4 k-mesh, bands at 4 k-points): 37 s on 16 vCPUs (AMD EPYC).", "Our DFT code, r²SCAN single point (12 atoms, 75 k-points): 4 s on 4 vCPUs (Intel Xeon).", "Our DFT code, HSE06 single point with band energies (12 atoms, 4×4×4 k-mesh, bands at 4 k-points): 38 s on 16 vCPUs (AMD EPYC).", "Our DFT code, r²SCAN single point with band energies (12 atoms, 147 k-points, bands at 4 k-points): 8 s on 4 vCPUs (AMD EPYC).", "Our DFT code, r²SCAN DFPT Γ-point phonons, permittivity and Born charges with their ground state (12 atoms, 75 k-points, further k-points of its own for the field's response): 14 s on 16 vCPUs (AMD EPYC).", "pydefect, finite-size charge corrections, 8 runs: 1 to 3 s each on 4 vCPUs (AMD EPYC), summing to 16 s.", "Its runs, timed or not, include those on the perfect crystal, and the semilocal search for the defect's structures."]}}